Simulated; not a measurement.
{"step": "Si–Si + H₂O → Si–OH + H–Si", "site": "a vacancy of O", "place": "5.7 Å into the amorphous SiO₂ from interface 1, Si(001) under SiO₂", "stack": "SiO₂ on Si(001) (model 3)", "series": ["the reactions of one O vacancy (at O153, a vacancy of O) in a stack of SiO₂ on Si(001) (model 3), by the reagent", "the step Si–Si + H₂O → Si–OH + H–Si, at the O vacancy of amorphous SiO₂ in a stack of SiO₂ on Si(001) (model 3), by its depth at interface 1, Si(001) under SiO₂", "Si–Si + H₂O → Si–OH + H–Si, at the vacancy that O153 leaves in a stack of SiO₂ on Si(001) (model 3), and in stacks of the same bonding, by the channel's share of Ge"], "model": "The clean cell has 208 atoms and is 10.9 × 10.9 Å in the plane. It repeats 18 Å of Si and 12 Å of amorphous SiO₂, with no vacuum. In the plane the Si has r²SCAN's lattice constant (a = 5.444 Å). The film is one small, fully bonded network of about 2.2 g/cm³, which stands in for the glass. The channel's atoms with one, two and three bonds to O number 2, 5 and 2 at interface 1, and 2, 5 and 0 at interface 2. The cell is one of 48 networks that were annealed by switching bonds under a model of springs, with six H atoms on chosen sorts of site. The learned potential PET-MAD relaxed the lowest, and r²SCAN chose among eight for a low energy, a clean gap, a small field in the channel and a usual density. The cell was aged until 47 anneals and pushes with PET-MAD proposed nothing that r²SCAN put 0.01 eV lower. r²SCAN then relaxed its atoms and its period. A real interface has many local structures, and this is only one. The disorder of so small a cell leaves a built-in field of about 0.5 V/nm in the film, in HSE06, which shifts its levels with depth.", "method": "Plane-wave PAW DFT in our DFT code, with waves that fade out about a cutoff of 510 eV and end at 561, the one k-point (¼, ¼, ¼) and 0.01 eV of Gaussian smearing. A model of springs sketched routes for this step, with its possible partners and the sides from which they meet. A learned potential followed those, and proposed 4 routes. The meta-GGA r²SCAN took a single point at each one's top, and relaxed the ends of each, with all atoms free in a fixed lattice. It ran a climbing-image nudged elastic band of five inner images on 3 of them, and the one with about the lowest top is given, with a preference for the named bonds and for low ends. That path dipped under an end, so it was run again from the dip. The screened hybrid HSE06 then relaxed that route's ends and band again. The values in the double range-separated hybrid HISS are single points on HSE06's structures. The values in r²SCAN+rVV10 and the GGA RPBE are single points on r²SCAN's structures. The periodic images of each stage's fitted dipole are removed by this study's own model of layered dielectrics. Every functional's start, top and end were solved with a search for lower electronic states. This is one step at one site of one model, and another mechanism can be lower. The energies have no vibrations, tunnelling or temperature.", "known_errors": "Against 10 measured activation energies of H₂'s reaction with dangling bonds and of the H's loss, with zero-point terms, HSE06 was 0.35 eV off on average (16% of their size). That missed our marks, but beat predicting no change between like cases. The others' mean misses were: HISS 0.36 eV (17%), r²SCAN 0.39 eV (18%). At the Si and Ge of a channel, its barriers counted from H₂ in the gas were on average 0.33 eV too low (21%), and its energies to free an H atom 0.48 eV too high (18%). Some of the measured barriers count from H₂ dissolved in the oxide, which could move that first error by 0.1 eV (6%) either way. Those are all in Si, SiGe, SiC or SiO₂, and no other material's, passivant's or step's energy was checked. In 162 cases drawn at random, a wider search from another seed found a top over 0.1 eV lower in r²SCAN for 11, by up to 1.05 eV (65% of its barrier). In 124 cases, VASP's r²SCAN barrier on the same structures differed by 0.01 eV on average (0.9%). A site alone was relaxed once from the clean stack's structure, with no search for lower forms. ", "conventions": "The reaction energy is the end's less the start's. Each is this route's own local minimum, with the reactants or the products side by side, and their lowest form can lie well under it. Atoms keep their numbers in the clean stack, but for added ones and the site's own H, which follow those, and z runs across the layers. Each near atom is given in one periodic image, so a bond may cross the cell's edge. An IAO charge is an atom's charge in our DFT code's intrinsic atomic orbitals.", "bonds_in_HSE06": {"broken": ["Si118–Si137", "O209–H211"], "formed": ["Si118–H211", "Si137–O209"]}, "barrier_eV": {"HSE06": 1.24, "HISS": 1.13, "r²SCAN": 1.33, "r²SCAN+rVV10": 1.35, "RPBE": 1.91}, "reverse_barrier_eV": {"HSE06": 3.11, "HISS": 3.39, "r²SCAN": 3.15, "r²SCAN+rVV10": 3.1, "RPBE": 2.89}, "reaction_energy_eV": {"HSE06": -1.87, "HISS": -2.26, "r²SCAN": -1.82, "r²SCAN+rVV10": -1.75, "RPBE": -0.97}, "eV over the neutral site alone and H₂O in the gas": {"start": {"HSE06": -0.18, "HISS": -0.23, "r²SCAN": -0.38, "r²SCAN+rVV10": -0.57, "RPBE": 0.11}, "top": {"HSE06": 1.06, "HISS": 0.89, "r²SCAN": 0.96, "r²SCAN+rVV10": 0.78, "RPBE": 2.03}, "end": {"HSE06": -2.05, "HISS": -2.5, "r²SCAN": -2.19, "r²SCAN+rVV10": -2.32, "RPBE": -0.86}}, "agreement_of_the_functionals": {"spread_of_the_barrier": "0.78 eV, or 63% of HSE06's barrier", "all_give_the_reaction_energy_one_sign": true}, "paths": {"HSE06": {"distance_along_it_angstrom": [0.0, 1.44, 3.07, 4.96, 6.61, 8.31, 9.75], "uncorrected_energy_eV": [0.0, 0.06, 0.3, 0.85, 1.26, -1.68, -1.87], "lengths_angstrom": {"Si118–Si137": [2.52, 2.52, 2.57, 2.8, 3.6, 3.9, 3.98], "Si118–H211": [3.77, 3.23, 2.67, 2.3, 2.07, 1.45, 1.45], "Si137–O209": [2.72, 2.66, 2.31, 1.83, 1.73, 1.62, 1.61], "O209–H211": [0.96, 0.96, 0.96, 1.0, 1.01, 2.18, 2.3]}}, "r²SCAN": {"distance_along_it_angstrom": [0.0, 1.32, 3.1, 4.81, 6.57, 8.36, 9.72], "uncorrected_energy_eV": [0.0, 0.04, 0.31, 0.84, 1.35, -1.68, -1.82], "lengths_angstrom": {"Si118–Si137": [2.5, 2.5, 2.56, 2.76, 3.57, 3.85, 3.93], "Si118–H211": [3.77, 3.29, 2.63, 2.33, 2.07, 1.45, 1.46], "Si137–O209": [2.74, 2.66, 2.3, 1.87, 1.73, 1.62, 1.62], "O209–H211": [0.96, 0.96, 0.97, 0.99, 1.02, 2.23, 2.33]}}}, "hydrogen's_vibrations_in_r²SCAN": {"moving_atoms_with_all_others_held": ["H211"], "harmonic_modes_per_cm": {"start": [242, 1112, 3718], "top": [530, 883, 2667], "end": [802, 974, 2330]}, "note": "The top's unstable mode needs atoms that are held here, so it isn't among these, and the top's zero-point term keeps a mode too many.", "zero_point_energy_to_add_eV": {"barrier": {"H": -0.062, "D": -0.044}, "reverse_barrier": {"H": -0.002, "D": -0.001}, "reaction_energy": {"H": -0.06, "D": -0.042}}}, "rates": {"about": "Estimates as (kT/h) exp(−barrier/kT), with any zero-point term above, and with no entropy or tunnelling. They are for atoms that already lie as at that end, so the supply of a reactant isn't in them. A barrier under 0.15 eV has none, nor has a path with no top between its ends, or an end that is held or that lies over a dip. The isotope ratio is from the harmonic partition functions of the modes above. An error of 0.1 eV is a factor of 18 at 125 °C, and of 6 at 400 °C.", "forward at 125 °C": {"log10_per_second": {"HSE06": -2.0, "HISS": -0.6, "r²SCAN": -3.1, "r²SCAN+rVV10": -3.4, "RPBE": -10.5}, "spread_in_decades": 9.9, "rate_over_that_with_D_for_every_moving_H": 1.8}, "forward at 400 °C": {"log10_per_second": {"HSE06": 4.3, "HISS": 5.2, "r²SCAN": 3.7, "r²SCAN+rVV10": 3.5, "RPBE": -0.7}, "spread_in_decades": 5.9, "rate_over_that_with_D_for_every_moving_H": 1.4}, "reverse at 125 °C": {"log10_per_second": {"HSE06": -26.4, "HISS": -30.0, "r²SCAN": -26.9, "r²SCAN+rVV10": -26.3, "RPBE": -23.6}, "spread_in_decades": 6.4, "rate_over_that_with_D_for_every_moving_H": 0.9}, "reverse at 400 °C": {"log10_per_second": {"HSE06": -10.1, "HISS": -12.2, "r²SCAN": -10.4, "r²SCAN+rVV10": -10.0, "RPBE": -8.5}, "spread_in_decades": 3.7, "rate_over_that_with_D_for_every_moving_H": 1.0}}, "electrons_in_HSE06": {"gap of Si, eV": 1.13, "start": {"iao_charges": {"O209": -0.77, "H210": 0.4, "H211": 0.41, "Si118": 1.4, "Si137": 1.4}, "localised orbitals over the valence edge of Si": [{"eV": -2.99, "spin": "both", "filling": 1.0, "largest_shares": {"Si118": 0.1, "Si137": 0.1, "O193": 0.04, "O198": 0.04}}]}, "top": {"iao_charges": {"O209": -0.65, "H210": 0.43, "H211": 0.38, "Si118": 0.89, "Si137": 1.82}, "localised orbitals over the valence edge of Si": [{"eV": 0.0, "spin": "both", "filling": 1.0, "largest_shares": {"Si118": 0.5, "H211": 0.13, "O159": 0.08}}]}, "end": {"iao_charges": {"O209": -0.85, "H210": 0.4, "H211": -0.18, "Si118": 1.58, "Si137": 1.83}}}, "ends_in_HSE06": {"start": [{"atom": "O209", "bonds_angstrom": {"H211": 0.959, "H210": 0.962}, "bond_angles_degrees": [105.6]}, {"atom": "H210", "bonds_angstrom": {"O209": 0.962}}, {"atom": "H211", "bonds_angstrom": {"O209": 0.959}}, {"atom": "Si118", "bonds_angstrom": {"O176": 1.615, "O194": 1.645, "O159": 1.661, "Si137": 2.517}, "bond_angles_degrees": [104.0, 106.0, 106.8, 108.8, 109.5, 121.3]}, {"atom": "Si137", "bonds_angstrom": {"O193": 1.643, "O198": 1.648, "O201": 1.654, "Si118": 2.517}, "bond_angles_degrees": [99.1, 103.7, 106.6, 110.8, 111.7, 123.9]}], "end": [{"atom": "O209", "bonds_angstrom": {"H210": 0.962, "Si137": 1.613}, "bond_angles_degrees": [118.6]}, {"atom": "H210", "bonds_angstrom": {"O209": 0.962}}, {"atom": "H211", "bonds_angstrom": {"Si118": 1.453}}, {"atom": "Si118", "bonds_angstrom": {"H211": 1.453, "O176": 1.607, "O194": 1.627, "O159": 1.64}, "bond_angles_degrees": [103.4, 107.5, 107.6, 108.0, 115.1, 115.4]}, {"atom": "Si137", "bonds_angstrom": {"O201": 1.608, "O209": 1.613, "O193": 1.619, "O198": 1.623}, "bond_angles_degrees": [102.0, 105.6, 106.1, 110.2, 116.0, 117.3]}]}, "near_atoms_in_HSE06_angstrom": {"start": {"H211": [0.63, -3.03, -0.5], "O209": [0.81, -2.1, -0.36], "H210": [1.61, -1.92, -0.86], "O176": [1.02, 0.54, 1.08], "Si118": [-0.42, -0.04, 1.53], "Si137": [-1.64, -0.91, -0.48], "O179": [0.52, 2.67, -1.29], "Si121": [2.58, 0.92, 1.04], "O193": [-1.9, -2.5, -0.13], "O194": [-0.18, -1.32, 2.54], "O198": [-3.13, -0.21, -0.62], "O204": [2.26, 1.11, -2.43], "O201": [-1.12, -0.71, -2.04], "O145": [2.79, 2.11, -0.05], "Si134": [2.11, 2.41, -1.47], "O147": [3.41, -0.36, 0.52], "O159": [-1.06, 1.17, 2.48], "O191": [0.74, -0.62, -3.82], "Si122": [-0.23, 4.11, -1.26], "Si125": [-0.84, -1.02, -3.62], "Si140": [-2.02, 2.39, 2.95], "Si132": [-2.67, -3.6, 0.77], "O166": [3.67, -2.06, -1.48], "Si126": [4.44, -0.98, -0.54], "Si117": [-4.11, 0.62, -1.59], "O149": [-0.09, 4.77, 0.2], "Si116": [0.09, -1.91, 4.02], "O143": [-3.51, 1.72, 2.87], "O182": [-1.66, -4.56, 1.59], "O164": [-4.84, -0.56, 2.45], "O146": [1.33, -1.1, 4.72], "O173": [0.53, 5.07, -2.33], "O188": [-2.96, -3.96, -2.47], "Si124": [3.88, -3.69, -1.32], "O114": [3.59, -4.23, 0.17], "O177": [2.75, -4.41, -2.22]}, "top, those over 0.1 Å from the start": {"H211": [0.0, 0.0, 0.0], "O209": [-0.28, -0.41, -0.88], "H210": [0.3, -0.26, -1.65], "O176": [1.06, 0.56, 1.3], "Si118": [-0.46, 0.13, 2.01], "Si137": [-1.85, -1.12, -1.06], "O179": [0.48, 2.58, -1.27], "O193": [-1.85, -2.5, -0.25], "O194": [0.04, -1.22, 2.88], "O198": [-3.14, -0.21, -0.83], "O204": [2.05, 0.93, -2.45], "O201": [-1.72, -1.21, -2.65], "O145": [2.78, 1.97, -0.11], "Si134": [2.06, 2.27, -1.5], "O159": [-0.66, 1.39, 3.13], "O191": [0.52, -0.7, -3.84], "Si125": [-1.01, -1.26, -4.11], "Si140": [-1.83, 2.49, 3.21], "O166": [3.71, -2.16, -1.4], "Si117": [-4.23, 0.64, -1.7], "O149": [-0.05, 4.66, 0.24], "Si116": [0.16, -1.9, 4.32], "O143": [-3.26, 1.73, 2.95], "O182": [-1.56, -4.54, 1.51], "O164": [-4.65, -0.54, 2.49], "O146": [1.29, -1.08, 5.16], "O173": [0.55, 4.98, -2.29], "O188": [-2.9, -3.95, -2.59], "Si124": [3.95, -3.78, -1.28], "O114": [3.8, -4.34, 0.22], "O177": [2.83, -4.57, -2.11]}, "end, those over 0.1 Å from the start": {"H211": [-1.38, 0.27, 1.39], "O209": [-0.46, -0.38, -0.62], "H210": [-0.29, 0.52, -0.91], "O176": [1.17, 0.69, 1.51], "Si118": [-0.2, 0.3, 2.24], "Si137": [-1.81, -1.11, -1.11], "O179": [0.47, 2.49, -1.31], "Si121": [2.7, 0.94, 1.11], "O193": [-1.87, -2.52, -0.31], "O194": [-0.02, -1.18, 2.9], "O198": [-3.19, -0.28, -0.89], "O204": [2.11, 0.91, -2.5], "O201": [-1.72, -1.18, -2.72], "O145": [2.77, 1.96, -0.14], "Si134": [2.06, 2.22, -1.55], "O147": [3.38, -0.44, 0.6], "O159": [-0.55, 1.5, 3.31], "O191": [0.56, -0.75, -3.97], "Si122": [-0.24, 3.96, -1.24], "Si125": [-0.99, -1.28, -4.14], "Si140": [-1.79, 2.54, 3.28], "Si132": [-2.59, -3.61, 0.64], "O166": [3.69, -2.2, -1.36], "Si117": [-4.27, 0.58, -1.73], "O149": [-0.04, 4.57, 0.23], "Si116": [0.15, -1.91, 4.32], "O143": [-3.15, 1.7, 2.97], "O182": [-1.55, -4.56, 1.44], "O164": [-4.58, -0.53, 2.5], "O146": [1.3, -1.07, 5.11], "O173": [0.52, 4.92, -2.31], "O188": [-2.93, -3.97, -2.62], "Si124": [3.94, -3.82, -1.26], "O114": [3.84, -4.38, 0.25], "O177": [2.78, -4.61, -2.06]}}, "other_routes_in_r²SCAN": ["Its top lies 0.14 eV over the given one's.", "Its top lies 0.27 eV over the given one's."], "run_times": ["r²SCAN relaxation in our DFT code (208 atoms): 37 s on 16 vCPUs (AMD EPYC).", "r²SCAN single point with a search for lower states in our DFT code, 2 runs (207 to 208 atoms): 67 to 254 s each on 16 vCPUs (AMD EPYC, Intel Xeon).", "sketches of the reaction's routes from a model of springs: 5 s on 2 vCPUs (AMD EPYC).", "searches for saddles and their ends with a learned potential, and not DFT (210 atoms): 90 s on one shared H100.", "r²SCAN single point in our DFT code, 4 runs (210 atoms): 39 to 51 s each on 16 vCPUs (AMD EPYC 9755, Intel Xeon, Intel Xeon 6975P-C).", "r²SCAN relaxation of a reaction's end in our DFT code, 9 runs (207 to 210 atoms): 60 to 164 s each on 16 vCPUs (AMD EPYC, AMD EPYC 9755, Intel Xeon 6975P-C).", "r²SCAN elastic band in our DFT code, 3 runs (210 atoms): 699 to 4,358 s each on 16 vCPUs (Intel Xeon).", "r²SCAN relaxation of a reaction's end in our DFT code, 2 runs (210 atoms): 9 s each on one H100.", "r²SCAN elastic band in our DFT code (210 atoms): 44 s on one H100.", "r²SCAN single point with a search for lower states in our DFT code, 3 runs (210 atoms): 9 to 10 s each on one H100.", "HSE06 relaxation in our DFT code (208 atoms): 17 s on one H200.", "HSE06 single point with a search for lower states in our DFT code (208 atoms): 27 s on one H200.", "HSE06 relaxation of a reaction's end in our DFT code, 2 runs (210 atoms): 13 to 15 s each on one H100.", "HSE06 elastic band in our DFT code (210 atoms): 99 s on one H100.", "HSE06 single point with a search for lower states in our DFT code, 3 runs (210 atoms): 27 s each on one H100.", "HSE06 relaxation of a reaction's end in our DFT code (207 atoms): 261 s on 16 vCPUs (Intel Xeon).", "HSE06 single point with a search for lower states in our DFT code (207 atoms): 764 s on 16 vCPUs (Intel Xeon).", "HISS single point with a search for lower states in our DFT code, 3 runs (210 atoms): 41 to 43 s each on one H100.", "HISS single point with a search for lower states in our DFT code (208 atoms): 50 s on one H200.", "HISS single point with a search for lower states in our DFT code (207 atoms): 739 s on 16 vCPUs (AMD EPYC).", "RPBE single point with a search for lower states in our DFT code, 3 runs (210 atoms): 8 to 9 s each on one H100.", "RPBE single point with a search for lower states in our DFT code, 2 runs (207 to 208 atoms): 53 to 91 s each on 16 vCPUs (AMD EPYC, AMD EPYC 9755).", "r²SCAN+rVV10 single point with a search for lower states in our DFT code, 3 runs (210 atoms): 9 s each on one H100.", "r²SCAN+rVV10 single point with a search for lower states in our DFT code, 2 runs (207 to 208 atoms): 80 to 110 s each on 16 vCPUs (AMD EPYC, Intel Xeon 6975P-C).", "r²SCAN displacements of hydrogen in our DFT code, 3 runs (210 atoms): 170 to 178 s each on 16 vCPUs (AMD EPYC 9755)."]}